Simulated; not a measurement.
{"formula": "Sc4Sb3Se", "space_group": "Cmmm", "property": "phonon-limited electrical resistivity", "method": {"name": "Harmonic phonons and their coupling to the electrons by linear response in PBEsol, with spin–orbit coupling, and then the Boltzmann equation, whose result our own script scales to the converged plasma energy", "program": "dft", "known_error": "In our tests on 16 heavy metals it gave 0.6 to 1.3 times the measured resistivities, and typically 0.85 times."}, "notes": ["The mesh of phonons stands for a supercell 11 Å wide. The electrons' smearing of 0.4 eV, with which the phonons were calculated, can hide a weak charge-density wave. For the sums over the Fermi surface, the phonons and their coupling were interpolated onto a much denser mesh.", "The resistivity that is given without an axis is the inverse of the conductivity's mean over directions, the mean free path is a mean too, and the plasma energy a root mean square.", "In our tests on 19 superconductors, which were without spin–orbit coupling, λ in PBEsol missed the value inferred from experiment by a factor of 1.4 on average.", "It's in PBEsol since we don't run r²SCAN's linear response with spin–orbit coupling."], "caution": "Some of these results are doubtful; see the notes after them.", "structure": {"cell": {"a": 8.191, "b": 11.557, "c": 4.09}, "sites": [["Sc", "4g", 0.2444, 0, 0], ["Sc", "4j", 0, 0.2464, 0.5], ["Sb", "2c", 0.5, 0, 0.5], ["Sb", "4e", 0.25, 0.25, 0], ["Se", "2d", 0, 0, 0.5]], "relaxed_in": "r²SCAN", "starting_structure": "a calculated one from the Alexandria database"}, "values": {"resistivity_300K_microohm_cm": 22, "resistivity_by_axis_300K_microohm_cm": {"a": 23, "b": 21, "c": 22}, "resistivity_rise_300K_percent_per_K": 0.37, "resistivity_77K_microohm_cm": 3.1, "resistivity_of_8nm_wire_along_best_of_three_axes_300K_microohm_cm": 37, "current_weighted_mean_free_path_300K_nm": 11, "drude_lifetime_300K_fs": 17, "electronic_thermal_conductivity_by_wiedemann_franz_300K_W_per_m_K": 33, "plasma_energy_eV": 3.6, "plasma_energy_by_axis_eV": {"a": 3.5, "b": 3.6, "c": 3.6}, "root_mean_square_fermi_speed_1e6_m_per_s": 0.61, "states_of_both_spins_at_fermi_level_per_eV_per_atom": 0.31, "electron_phonon_coupling_lambda": 0.21, "transport_electron_phonon_coupling": 0.26, "phonon_energy_below_which_half_of_the_transport_coupling_lies_meV": 21, "phonon_energy_below_which_half_of_the_resistivity_at_77K_lies_meV": 16}, "ground_state": {"method": "r²SCAN", "program": "dft", "energy_above_hull_meV_per_atom": 15, "magnetic_order": "none"}, "notes_on_the_results": {"notes": ["The values aren't for the structure given, but for the one to which it relaxes again in PBEsol without spin–orbit coupling, where its volume is 3.9% smaller.", "In μΩ cm, the resistivity is 1207 times the transport coupling, λ_tr, over the square of the plasma energy in eV, times 0.95 for how fully 300 K excites the phonons, and times 0.98 for the rest: the current favours the states that scatter least, and the bands change within kT of the Fermi level. The rise with temperature and the value at 77 K are by Ziman's formula, which at 77 K lay 10 to 80% above the full Boltzmann equation in our tests.", "The wire is a square one along b, the best of three directions at right angles, whose walls scatter every electron diffusely. Wires in other directions may differ: in our two tests on cubic metals, they gave up to 7% more in NiAl, and about twice as much in ReO₃.", "The mean free path isn't scaled to the converged plasma energy, and its convergence with the mesh for the Fermi surface wasn't checked. With an eighth of the points on the mesh for the Fermi surface, the resistivity comes out 1% lower, and the wire's differs by 1%. The full mesh's density of states is within 3% of the converged one. The phonons' own mesh wasn't refined. The phonons were calculated directly at none of the wavevectors that would double the primitive cell, so an instability there could be missed."]}, "run_times": {"this_property": ["PBEsol single point, 2 runs (8 atoms): 5 s (54 k-points) and 7 s (432 k-points) on 4 vCPUs.", "PBEsol relaxation (8 atoms, 224 k-points, 5 steps): 19 s on 4 vCPUs (Intel Xeon 6975P-C).", "PBEsol+SOC DFPT electron–phonon coupling with its ground state, Boltzmann resistivity and Eliashberg equations (8 atoms, 243 k-points, 9-point q-mesh, 4,608-point fine k- and q-mesh): 54 min on 60 vCPUs (Intel Xeon).", "Together these used 54 vCPU-hours."]}}